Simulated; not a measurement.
{"formula": "La2Ir4GaSn3", "space_group": "P-4m2", "property": "orbital make-up of the electronic states", "method": {"name": "r²SCAN, with Löwdin's projections of the states", "program": "our DFT code", "known_error": "In our tests on 61 crystals, our DFT code and VASP agreed within 0.05 eV on a centre and 1 point on a share nine times in ten, but another choice of orbitals often changes a share by 10 to 60% of itself, and typically moves a centre by 0.1 eV, or by 0.3 for an early metal's d and 0.7 for a metal's p."}, "notes": ["Our DFT code projects the states on free atoms' orbitals, made orthogonal by Löwdin's method, and our own script averages over energy, so counts and shares are approximate.", "A shell's centre is the mean energy of the middle 80% of its filled states, over all its element's atoms, and its marks are the means around their 10% and 90% points. Its count includes its share of the bonds, so a formally empty shell has one too.", "Energies are from the Fermi level, and states are counted down to −12 eV, or −17 for La 5d, Ga 4s, Ga 4p, Sn 5s and Sn 5p. A shell may have gaps between its marks, so its centre is a mean and needn't be a level. Weight in a distant band can pull a mark far out, and the centre too.", "Densities of states are of both spins, and are converged to about 5%, except beside narrow peaks and in dips. Those at the Fermi level are averaged over about 0.1 eV, so beside a steep edge they take in its tail.", "The rest of the states lies in shells that aren't named, such as most elements' outer s, or in no orbital, as between the atoms. Most metals' empty p shells aren't projected on, so their neighbours' counts and shares take in part of that weight.", "The d shell of La is wide enough to take in part of the neighbours' states, so its weight in the filled states and at the Fermi level can be too high.", "The f shell of La is empty in the free atom, so its count is mixed in from other states, and its weight in the filled states and at the Fermi level depends much on the projection.", "These states are calculated without spin–orbit coupling, which would split Ir 5d and Sn 5p."], "structure": {"cell": {"a": 4.427, "c": 10.842}, "sites": [["La", "2g", 0, 0.5, 0.2551], ["Ir", "1a", 0, 0, 0], ["Ir", "1b", 0.5, 0.5, 0], ["Ir", "2g", 0, 0.5, 0.6279], ["Ga", "1c", 0.5, 0.5, 0.5], ["Sn", "1d", 0, 0, 0.5], ["Sn", "2g", 0, 0.5, 0.8682]], "relaxed_in": "r²SCAN", "starting_structure": "a calculated one from the Alexandria database"}, "values": {"filled_shells": {"La 5d": {"electrons_per_atom": 2.0, "centre_eV": -2.6, "lower_mark_eV": -7.1, "upper_mark_eV": -0.3}, "La 4f": {"electrons_per_atom": 0.2, "centre_eV": -1.74, "lower_mark_eV": -4.4, "upper_mark_eV": -0.2}, "Ir 5d": {"electrons_per_atom": 8.2, "centre_eV": -2.57, "lower_mark_eV": -4.5, "upper_mark_eV": -1.2}, "Ga 4s": {"electrons_per_atom": 1.2, "centre_eV": -6.61, "lower_mark_eV": -9.2, "upper_mark_eV": -2.4}, "Ga 4p": {"electrons_per_atom": 2.0, "centre_eV": -3.3, "lower_mark_eV": -7.6, "upper_mark_eV": -0.4}, "Sn 5s": {"electrons_per_atom": 1.3, "centre_eV": -8.16, "lower_mark_eV": -9.5, "upper_mark_eV": -3.3}, "Sn 5p": {"electrons_per_atom": 2.6, "centre_eV": -3.5, "lower_mark_eV": -5.8, "upper_mark_eV": -0.7}}, "states_at_the_fermi_level_per_eV_per_atom": 0.64, "mean_states_per_eV_per_atom_in_ranges_from_the_fermi_level": {"−1.5 to 0 eV": 0.6, "−0.3 to 0 eV": 0.67, "0 to 0.3 eV": 0.55, "0 to 1.5 eV": 0.51}, "shares_at_the_fermi_level_percent": {"Ir 5d": 32, "La 5d": 26, "Sn 5p": 19, "Ga 4p": 10, "La 4f": 3, "Sn 5s": 2, "Ga 4s": 1, "the rest": 7}, "states_at_the_fermi_level_per_eV_per_atom_of_its_element": {"La 5d": 0.83, "La 4f": 0.11, "Ir 5d": 0.52, "Ga 4s": 0.045, "Ga 4p": 0.63, "Sn 5s": 0.044, "Sn 5p": 0.42}}, "ground_state": {"method": "r²SCAN", "program": "our DFT code", "energy_above_hull_meV_per_atom": 32, "magnetic_order": "none"}, "notes_on_the_results": {"notes": ["Within 1.5 eV of the Fermi level the density of states, per eV and atom and averaged over about 0.1 eV, is highest (1.04) at the lower end of that range. Within 1.5 eV of the Fermi level it is lowest (0.35) at the upper end of that range."]}, "run_times": {"this_property": ["Our DFT code, r²SCAN single point with density of states (10 atoms, 256 k-points, 1,350-point k-mesh for the density of states): 46 s on 16 vCPUs (AMD EPYC)."]}}